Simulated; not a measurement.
{"formula": "Y3CuGa12", "space_group": "P4/mmm", "property": "orbital make-up of the electronic states", "method": {"name": "r²SCAN, with Löwdin's projections of the states", "program": "our DFT code", "known_error": "In our tests on 61 crystals, our DFT code and VASP agreed within 0.05 eV on a centre and 1 point on a share nine times in ten, but another choice of orbitals often changes a share by 10 to 60% of itself, and typically moves a centre by 0.1 eV, or by 0.3 for an early metal's d and 0.7 for a metal's p."}, "notes": ["Our DFT code projects the states on free atoms' orbitals, made orthogonal by Löwdin's method, and our own script averages over energy, so counts and shares are approximate.", "A shell's centre is the mean energy of the middle 80% of its filled states, over all its element's atoms, and its marks are the means around their 10% and 90% points. Its count includes its share of the bonds, so a formally empty shell has one too.", "Energies are from the Fermi level, and states are counted down to −12 eV, or −17 for Y 4d, Ga 4s and Ga 4p. A shell may have gaps between its marks, so its centre is a mean and needn't be a level. Weight in a distant band can pull a mark far out, and the centre too.", "Densities of states are of both spins, and are converged to about 5%, except beside narrow peaks and in dips. Those at the Fermi level are averaged over about 0.1 eV, so beside a steep edge they take in its tail.", "The rest of the states lies in shells that aren't named, such as most elements' outer s, or in no orbital, as between the atoms. Most metals' empty p shells aren't projected on, so their neighbours' counts and shares take in part of that weight.", "The d shell of Y is wide enough to take in part of the neighbours' states, so its weight in the filled states and at the Fermi level can be too high."], "values": {"filled_shells": {"Y 4d": {"electrons_per_atom": 2.4, "centre_eV": -2.64, "lower_mark_eV": -6.7, "upper_mark_eV": -0.5}, "Cu 3d": {"electrons_per_atom": 9.7, "centre_eV": -3.4, "lower_mark_eV": -4.4, "upper_mark_eV": -2.5}, "Ga 4s": {"electrons_per_atom": 1.1, "centre_eV": -6.04, "lower_mark_eV": -9.7, "upper_mark_eV": -1.7}, "Ga 4p": {"electrons_per_atom": 2.0, "centre_eV": -3.59, "lower_mark_eV": -8.4, "upper_mark_eV": -0.7}}, "states_at_the_fermi_level_per_eV_per_atom": 0.28, "mean_states_per_eV_per_atom_in_ranges_from_the_fermi_level": {"−1.5 to 0 eV": 0.4, "−0.3 to 0 eV": 0.35, "0 to 0.3 eV": 0.3, "0 to 1.5 eV": 0.36}, "shares_at_the_fermi_level_percent": {"Ga 4p": 51, "Y 4d": 25, "Ga 4s": 19, "Cu 3d": 2, "the rest": 4}, "states_at_the_fermi_level_per_eV_per_atom_of_its_element": {"Y 4d": 0.37, "Cu 3d": 0.086, "Ga 4s": 0.072, "Ga 4p": 0.19}}, "structure": {"cell": {"a": 4.166, "c": 16.873}, "sites": [["Y", "1a", 0, 0, 0], ["Y", "2g", 0, 0, 0.2634], ["Cu", "1b", 0, 0, 0.5], ["Ga", "1c", 0.5, 0.5, 0], ["Ga", "1d", 0.5, 0.5, 0.5], ["Ga", "2h", 0.5, 0.5, 0.2412], ["Ga", "4i", 0, 0.5, 0.1303], ["Ga", "4i", 0, 0.5, 0.3961]], "relaxed_in": "r²SCAN", "starting_structure": "a calculated one from the Alexandria database"}, "ground_state": {"method": "r²SCAN", "program": "our DFT code", "energy_above_hull_meV_per_atom": 97, "magnetic_order": "none"}, "notes_on_the_results": {"notes": ["Within 1.5 eV of the Fermi level the density of states, per eV and atom and averaged over about 0.1 eV, is highest (0.53) at the lower end of that range. Within 1.5 eV of the Fermi level it is lowest (0.26) at +0.50 eV."]}, "run_times": {"this_property": ["Our DFT code, r²SCAN single point with density of states (16 atoms, 243 k-points, 1,024-point k-mesh for the density of states): 48 s on 16 vCPUs (Intel Xeon)."]}}